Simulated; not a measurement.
{"formula": "DyBi2O4I", "space_group": "P4/mmm", "property": "point defect", "of": {"defect": "Bi vacancy"}, "method": {"name": "HSE06 supercell at one k-point, with the atoms held where r²SCAN left them after a search in PBEsol, and corrected for its size", "program": "VASP 6.6.1, with our DFT code for the band gap and the permittivities, and pydefect 0.10.1 for the correction", "known_error": "This sort of defect wasn't checked systematically, but donors' levels deeper than 0.1 eV were 0.3 eV from measured ones on average, and anion vacancies' 0.5 eV; it binds localised holes less deeply than our study in r²SCAN, by up to 2 eV in the widest gaps."}, "notes": ["Charges from +3 to −3 were calculated, in a supercell of 64 atoms whose images lie 11.1 Å apart. There, at one mean-value k-point, away from Γ, VASP relaxed 42 defect structures with PBEsol, and then, with r²SCAN, the best at each charge that the defect held. A relaxation stops, often at its first step in the second functional, once it is predicted to gain under 4 meV more in the first or 8 meV in the second, and that gain is counted. One that runs out of steps may have up to 50 meV left. The size correction (after Kumagai and Oba) uses a static permittivity of 18 to 29 by axis.", "At a charge of −1 or above, the vacancy's holes can bond the anions around it in many ways. So further starting structures brought those anions together, or moved one towards the empty site. The most promising new structures, if any, were also relaxed in r²SCAN, and count where it finds them clearly lower. A still lower one isn't ruled out.", "Each charge's spin was chosen at a k-point that splits degenerate levels, and in PBEsol unless another came close there, so a higher one may be the true one. Only the nearest neighbours are listed, so longer bonds may be left out.", "The remaining notes are on the crystal's structure and ground state.", "Dy is calculated as trivalent, with its 4f electrons held in the core, so their moment and levels are left out. Its PAW file is pslibrary's, regenerated with an added f projector that was set by agreement with VASP.", "The gap in r²SCAN is typically 20 to 30% too narrow, by our tests.", "With spin–orbit coupling a gap in r²SCAN is usually too narrow, so it needn't be nearer the real one than the gap without.", "The ground state's values with spin–orbit coupling are our DFT code's without it, plus the changes that VASP finds in r²SCAN, since our DFT code can't add it with our PAW files that hold 4f electrons in the core."], "caution": "Some of these results are doubtful; see the notes after them.", "structure": {"cell": {"a": 3.907, "c": 9.677}, "sites": [["Dy", "1a", 0, 0, 0], ["Bi", "2h", 0.5, 0.5, 0.2543], ["O", "4i", 0, 0.5, 0.1414], ["I", "1b", 0, 0, 0.5]], "relaxed_in": "r²SCAN", "starting_structure": "a measured one from the Crystallography Open Database"}, "values": {"host_band_gap_eV": 2.17, "stable_charges": [1, 0, -3], "transition_levels": [{"charges": "+1/0", "above_valence_band_eV": 0.47, "below_conduction_band_eV": 1.7}, {"charges": "0/-3", "above_valence_band_eV": 0.58, "below_conduction_band_eV": 1.59}]}, "ground_state": {"method": "r²SCAN", "program": "our DFT code", "energy_above_hull_meV_per_atom": 0, "magnetic_order_without_4f_moments": "none"}, "notes_on_the_results": {"notes": ["VASP then ran HSE06 on seven of the defect's structures and on the perfect cell, with the atoms held. Those are the states that were stable in r²SCAN or might become so, and the hybrid hasn't tested any other charge. The valence-band top is the perfect cell's highest level, moved by r²SCAN's step from its k-point to the true top, and the gap of 2.2 eV is HSE06's by our DFT code. These values leave out spin–orbit coupling, which narrows the ground state's gap by 0.36 eV. The 4f electrons of Dy are held in the core, so any band edge, level or trapping that they would bring is left out.", "As the Fermi level rises through the gap, the defect's charge goes from +1 to 0, then −3. (+1/0) lies 0.47 eV above the valence-band top and 1.70 eV below the conduction-band bottom. (0/−3) lies 0.58 eV above the valence-band top and 1.59 eV below the conduction-band bottom. It takes more than one electron at once (negative U), and there the charge −1 lies 0.40 eV higher and −2 lies 0.19 eV higher.", "Counting from the valence-band top, the study from r²SCAN's energies, in the same gap, has (+1/−2) at 0.50 eV; (−2/−3) at 0.52 eV. That study's energy at a charge of −2 isn't plain r²SCAN's, whose self-interaction tends to spread a carrier. The trapped hole's energy is taken from its orbital, as calculated in the same structure without that carrier.", "At a charge of −3, its 4 nearest O (at first 2.24 Å away) move about 0.3 Å outwards. At a charge of 0, with one unpaired electron and 93% of the atoms' spin on two O, one O atom nearby moves 1.5 Å, and then has 1 O at 1.33 Å. At a charge of +1, with two unpaired electrons and 92% of the atoms' spin on two O, one O atom nearby moves 1.4 Å towards the site, and then has 1 O at 1.24 Å, while one other O atom moves 0.8 Å towards the site.", "At a charge of +1, HSE06 leaves a force of 2.0 eV/Å, net of any in the perfect cell, on an atom, so that state might gain up to some tenths of an eV by relaxing. With self-interaction taken out, the study in r²SCAN traps a hole 0.52 eV from the valence-band top, at a charge of −2. Methods can differ by half an eV or more on such a carrier, even on one structure.", "The remaining notes are on the crystal's structure and ground state.", "The ground state's band edges weren't searched for again with spin–orbit coupling, so its gap with that may be too wide."]}, "run_times": {"this_property": ["Our DFT code, r²SCAN single point, 2 runs (8 atoms): 6 s (64 k-points) and 8 s (256 k-points) on 4 vCPUs (AMD EPYC).", "Our DFT code, HSE06 single point with band energies (8 atoms, 64 k-points, bands at 1 k-point): 21 s on 16 vCPUs (AMD EPYC).", "Our DFT code, r²SCAN single point with band energies (8 atoms, 128 k-points, bands at 4 k-points): 7 s on 4 vCPUs (AMD EPYC).", "Our DFT code, r²SCAN DFPT Γ-point phonons, permittivity and Born charges with their ground state (8 atoms, 100 k-points, 400-point k-mesh for the field's response in a reduced basis, 864-point k-mesh for the sum of the electric susceptibility): 1.9 min on 16 vCPUs (AMD EPYC).", "pydefect, finite-size charge corrections, 57 runs: 2 to 5 s each on 4 vCPUs, summing to 2.8 min.", "Its runs, timed or not, include those on the perfect crystal, and the semilocal search for the defect's structures."]}}